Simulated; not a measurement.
{"material": "amorphous SiO₂/largely crystalline HfO₂ with an oxide layer of 50% La and 50% Sr", "family": "dipole layers between amorphous silica and largely crystalline hafnia", "design": {"dopant": "La", "codopant": "Sr", "share": 50}, "added_cations_1e14_per_cm2": {"La": 3.63, "Sr": 3.63}, "method": "Learned potentials made this structure. NEP89 quenched the two films, and PET-MAD relaxed them, and then, with every mass set to 25 u, melted the middle of the stack at 5000 K, held it at 3200 K for 4.5 ps, cooled it to 1400 K in 9 ps and then to 100 K, and relaxed it. r²SCAN at 500 eV (PAW, Γ point, dipole correction) then relaxed it for up to 12 steps, towards 0.12 eV/Å. Atoms tagged 0 stayed where the potentials put them, and those tagged 2 moved as one body. The undoped stacks' and crystalline oxides' values were calculated beforehand in the DFT code, with the same PAW files. A threshold shift is the vacuum step of a blank, which is the same stack with a layer of HfO₂, less this stack's.", "check_against_measurements": "This method missed its check: for six elements, differences between mean shifts were 0.32 V off, where 0.25 was allowed and predicting no change gives 0.44. That supports a large change's direction, and not its size. The other quantities are unchecked. Measured with Sr alone, in other stacks: the most negative of five caps of unknown dose (Kirsch et al., Applied Physics Letters, 2008), whose shifts were 0.25 to 0.6 V in size (Sivasubramani et al., VLSI Symposium 2007).", "limits": "There is no silicon channel, gate metal or fixed charge, and the layer was put at the interface by hand. The potentials have no explicit long-range electrostatics. PET-MAD's energies favour large dipoles more than r²SCAN's do, so it probably exaggerates differences between layers. The slab's free faces can set its gap. The melt's height is fixed by an assumed volume for each oxide, which the added thickness mostly repeats.", "note": "This is one small glass. Its step scatters from glass to glass by 0.6 to 1.2 V, depending on the layer, so only the mean of many is a prediction. A state's shares are as the DFT code divides it among the atoms, and another division would give other shares.", "zero_of_the_shifts": "The blank only adds HfO₂ to HfO₂, which should shift nothing, yet its vacuum step lies 0.26 ± 0.05 V from that of the stack with no layer, for an unknown cause. So the zero of these shifts is unsure by about that much, and those from the blank were mostly more negative than the measured ones.", "threshold_shift_of_all_cells_V": {"mean": -0.976, "standard_error": 0.083, "cells": 127, "mean_from_the_stack_with_no_layer": -0.716}, "r2SCAN": {"vacuum_step_hafnia_less_silica_eV": -1.788, "slab_gap_eV": 3.604, "highest_filled_state_shares": {"O": 0.95, "Si": 0.03, "Hf": 0.0, "Sr": 0.01, "La": 0.01}, "lowest_empty_state_shares": {"O": 0.39, "Si": 0.01, "Hf": 0.03, "Sr": 0.02, "La": 0.54}, "threshold_shift_V": -0.157, "largest_force_left_eV_per_angstrom": 0.071, "dopants": {"La": {"effective_coordination_number": 4.77, "oxygen_bond_angstrom": 2.387, "share_of_its_oxygens_on_Si": 0.47, "share_of_its_oxygens_on_Hf": 0.59}, "Sr": {"effective_coordination_number": 4.5, "oxygen_bond_angstrom": 2.511, "share_of_its_oxygens_on_Si": 0.71, "share_of_its_oxygens_on_Hf": 0.35}}, "Si_O_Si_bridges": 44, "oxygens_on_one_Si": 10, "O_O_bonds": 0}, "structure_from_the_learned_potentials": {"cell_angstrom": [10.5, 10.5, 30.0], "elements": "O O O O O Si Si O Si Si Si Si O O O O O O Si O O O Si O Si Si O Si Si O O O O O O Si O O O O Si O O O O Si Si Si O O O Si Si Si O O O O O O O Si O O O Si O O Si Si O O Hf Hf O Hf Hf O Hf O O O O O Hf O O O O Hf O O Hf Hf Hf Hf Hf O Hf O O Hf Hf O O O O O O O O Hf O O Hf O Hf O O O O O Hf O O Hf O O O O O Hf O O O O Hf O Hf O O O Hf O O O Sr La La O Sr O O O O La O Sr Sr O O La", "tags": "111000101010110100111100010011000101110011101011010100111101110001110000212121122211121111122121111122212111222222222221211111122122211121121222111111111111111111", "positions_angstrom": [[7.511, 0.722, 10.102], [1.466, 8.385, 10.416], [9.086, 6.592, 10.595], [3.056, 2.138, 5.593], [9.836, 2.84, 7.886], [6.588, 8.017, 8.842], [9.487, 8.082, 13.642], [6.633, 6.939, 7.638], [2.932, 8.267, 9.702], [5.746, 5.693, 7.15], [8.613, 3.658, 11.807], [9.728, 3.36, 6.331], [9.553, 9.586, 10.672], [5.756, 6.277, 17.239], [7.892, 8.933, 8.688], [1.032, 0.207, 11.914], [4.562, 0.267, 6.76], [6.863, 2.815, 7.826], [7.587, 6.703, 11.526], [1.379, 2.88, 12.212], [9.313, 4.036, 10.371], [6.709, 7.262, 10.232], [1.737, 2.535, 6.426], [1.404, 1.349, 7.503], [3.181, 6.99, 7.006], [10.171, 5.458, 10.236], [0.522, 5.616, 8.835], [4.098, 9.515, 7.627], [0.491, 9.264, 11.363], [3.515, 6.668, 12.801], [2.936, 9.624, 8.778], [5.341, 8.984, 8.516], [10.031, 4.957, 6.456], [9.985, 6.935, 14.676], [1.696, 6.51, 6.604], [0.507, 1.705, 11.516], [4.081, 8.219, 10.817], [0.828, 5.351, 11.409], [3.284, 7.019, 8.64], [5.412, 4.876, 8.512], [4.811, 5.996, 15.936], [0.668, 1.757, 9.919], [7.505, 5.071, 11.968], [1.871, 3.975, 7.195], [7.238, 2.682, 12.063], [6.883, 3.196, 6.231], [0.769, 4.331, 12.692], [5.108, 0.216, 13.431], [3.531, 8.483, 6.504], [9.627, 4.22, 13.021], [0.426, 2.668, 5.471], [4.568, 7.808, 12.324], [5.512, 3.273, 8.626], [0.095, 1.511, 8.458], [1.591, 4.817, 13.952], [8.264, 7.638, 12.722], [9.478, 1.973, 11.971], [9.173, 9.331, 14.618], [6.562, 4.777, 6.101], [5.67, 0.626, 11.922], [4.224, 1.401, 14.012], [8.577, 10.138, 9.488], [9.449, 0.382, 8.36], [4.343, 6.039, 6.426], [8.344, 2.953, 5.623], [6.526, 1.618, 11.017], [5.596, 2.677, 10.14], [5.965, 6.981, 12.429], [0.892, 5.282, 7.296], [4.426, 1.811, 6.384], [4.299, 2.592, 7.807], [5.72, 2.302, 5.536], [7.351, 1.764, 24.099], [0.199, 2.8, 20.486], [2.098, 0.62, 24.519], [0.188, 8.017, 20.385], [3.851, 1.77, 24.099], [9.084, 9.43, 20.863], [9.142, 0.368, 19.181], [2.096, 5.874, 24.527], [0.348, 3.024, 22.52], [9.098, 8.314, 24.468], [5.814, 6.991, 20.233], [3.505, 6.424, 19.252], [3.927, 2.932, 20.363], [5.603, 0.62, 24.522], [9.282, 2.939, 15.525], [7.384, 9.337, 18.637], [3.583, 1.151, 19.515], [7.439, 2.906, 20.34], [9.678, 0.627, 17.233], [0.346, 5.549, 22.712], [3.846, 7.024, 24.096], [5.542, 0.405, 19.177], [9.099, 9.681, 22.99], [5.489, 5.357, 19.039], [7.363, 8.251, 20.364], [5.527, 4.298, 20.882], [9.341, 5.26, 18.831], [4.283, 9.135, 18.621], [9.096, 5.872, 24.529], [0.348, 1.767, 24.1], [5.6, 9.685, 22.994], [5.612, 9.505, 20.836], [5.598, 5.876, 24.526], [0.649, 1.133, 19.516], [4.258, 3.825, 18.587], [2.046, 3.731, 20.759], [7.351, 0.299, 22.701], [5.598, 3.062, 24.474], [9.099, 3.058, 24.482], [2.098, 9.688, 22.99], [2.095, 8.315, 24.462], [0.348, 8.275, 22.51], [7.349, 7.021, 24.099], [0.348, 0.302, 22.704], [9.098, 4.431, 23.007], [7.358, 3.022, 22.52], [5.595, 8.316, 24.468], [7.337, 4.508, 18.971], [3.849, 8.276, 22.51], [5.692, 1.834, 20.639], [2.038, 5.92, 17.875], [0.655, 6.319, 19.415], [0.631, 4.574, 17.461], [10.484, 2.535, 16.973], [8.825, 6.942, 20.044], [7.353, 8.271, 22.512], [3.847, 5.548, 22.713], [5.092, 0.644, 17.197], [3.852, 0.302, 22.706], [5.598, 4.436, 23.004], [2.1, 3.061, 24.474], [6.348, 10.401, 14.465], [9.202, 4.28, 20.89], [4.432, 7.494, 15.41], [0.347, 7.023, 24.096], [7.369, 1.406, 18.896], [3.998, 8.102, 20.28], [9.097, 0.615, 24.52], [9.009, 1.639, 20.842], [7.35, 5.548, 22.713], [2.096, 4.434, 23.003], [3.85, 3.024, 22.517], [5.541, 4.924, 14.957], [2.099, 8.872, 20.634], [8.503, 1.087, 14.193], [2.136, 10.453, 18.188], [2.049, 6.941, 14.477], [0.329, 8.382, 12.729], [5.06, 4.661, 12.58], [9.59, 3.141, 18.736], [3.327, 5.371, 16.335], [4.42, 9.215, 13.176], [8.8, 6.269, 17.232], [9.683, 8.295, 16.756], [1.48, 7.528, 16.866], [3.955, 2.635, 16.064], [8.311, 5.089, 15.084], [0.001, 9.144, 18.775], [1.806, 1.754, 16.75], [5.737, 9.17, 16.375]]}, "structure_after_r2SCAN": {"cell_angstrom": [10.5, 10.5, 30.0], "elements": "O O O O O Si Si O Si Si Si Si O O O O O O Si O O O Si O Si Si O Si Si O O O O O O Si O O O O Si O O O O Si Si Si O O O Si Si Si O O O O O O O Si O O O Si O O Si Si O O Hf Hf O Hf Hf O Hf O O O O O Hf O O O O Hf O O Hf Hf Hf Hf Hf O Hf O O Hf Hf O O O O O O O O Hf O O Hf O Hf O O O O O Hf O O Hf O O O O O Hf O O O O Hf O Hf O O O Hf O O O Sr La La O Sr O O O O La O Sr Sr O O La", "tags": "111000101010110100111100010011000101110011101011010100111101110001110000212121122211121111122121111122212111222222222221211111122122211121121222111111111111111111", "positions_angstrom": [[7.479, 0.686, 10.106], [1.453, 8.35, 10.397], [9.069, 6.534, 10.584], [3.056, 2.138, 5.593], [9.836, 2.84, 7.886], [6.588, 8.017, 8.842], [9.446, 7.982, 13.604], [6.633, 6.939, 7.638], [2.926, 8.264, 9.696], [5.746, 5.693, 7.15], [8.605, 3.586, 11.774], [9.728, 3.36, 6.331], [9.537, 9.563, 10.667], [5.593, 6.131, 17.258], [7.892, 8.933, 8.688], [1.026, 0.138, 11.911], [4.562, 0.267, 6.76], [6.863, 2.815, 7.826], [7.562, 6.638, 11.499], [1.368, 2.795, 12.218], [9.3, 3.982, 10.339], [6.706, 7.242, 10.218], [1.737, 2.535, 6.426], [1.404, 1.349, 7.503], [3.181, 6.99, 7.006], [10.157, 5.406, 10.223], [0.522, 5.616, 8.835], [4.098, 9.515, 7.627], [0.468, 9.208, 11.347], [3.463, 6.601, 12.728], [2.936, 9.624, 8.778], [5.341, 8.984, 8.516], [10.031, 4.957, 6.456], [9.914, 6.791, 14.599], [1.696, 6.51, 6.604], [0.503, 1.631, 11.501], [4.075, 8.225, 10.808], [0.806, 5.27, 11.403], [3.284, 7.019, 8.64], [5.412, 4.876, 8.512], [4.698, 5.838, 15.928], [0.698, 1.72, 9.912], [7.501, 5.007, 11.948], [1.871, 3.975, 7.195], [7.232, 2.622, 12.062], [6.883, 3.196, 6.231], [0.75, 4.242, 12.68], [5.051, 0.138, 13.426], [3.531, 8.483, 6.504], [9.614, 4.12, 13.0], [0.426, 2.668, 5.471], [4.536, 7.734, 12.296], [5.512, 3.273, 8.626], [0.095, 1.511, 8.458], [1.572, 4.72, 13.942], [8.208, 7.612, 12.678], [9.462, 1.901, 11.908], [9.137, 9.208, 14.612], [6.562, 4.777, 6.101], [5.628, 0.599, 11.933], [4.099, 1.254, 14.016], [8.572, 10.135, 9.483], [9.449, 0.382, 8.36], [4.343, 6.039, 6.426], [8.344, 2.953, 5.623], [6.492, 1.579, 11.017], [5.588, 2.658, 10.137], [5.924, 6.889, 12.387], [0.892, 5.282, 7.296], [4.426, 1.811, 6.384], [4.299, 2.592, 7.807], [5.72, 2.302, 5.536], [7.124, 1.543, 24.074], [-0.024, 2.613, 20.455], [1.871, 0.399, 24.494], [-0.034, 7.824, 20.354], [3.623, 1.55, 24.074], [8.86, 9.23, 20.836], [8.911, 0.183, 19.141], [1.868, 5.653, 24.502], [0.12, 2.803, 22.495], [8.871, 8.093, 24.443], [5.599, 6.79, 20.226], [3.294, 6.222, 19.24], [3.704, 2.74, 20.336], [5.376, 0.399, 24.497], [9.169, 2.769, 15.473], [7.157, 9.154, 18.611], [3.362, 0.957, 19.514], [7.215, 2.718, 20.31], [9.474, 0.453, 17.211], [0.118, 5.328, 22.687], [3.619, 6.803, 24.071], [5.315, 0.215, 19.172], [8.872, 9.46, 22.965], [5.28, 5.169, 19.022], [7.142, 8.057, 20.337], [5.303, 4.102, 20.856], [9.132, 5.082, 18.786], [4.055, 8.941, 18.612], [8.869, 5.651, 24.504], [0.12, 1.546, 24.074], [5.372, 9.464, 22.968], [5.395, 9.305, 20.814], [5.371, 5.655, 24.501], [0.422, 0.957, 19.474], [4.048, 3.632, 18.564], [1.824, 3.54, 20.748], [7.123, 0.078, 22.676], [5.37, 2.841, 24.448], [8.872, 2.838, 24.457], [1.87, 9.467, 22.965], [1.868, 8.094, 24.437], [0.12, 8.054, 22.484], [7.122, 6.8, 24.074], [0.12, 0.081, 22.679], [8.87, 4.21, 22.982], [7.13, 2.801, 22.495], [5.367, 8.095, 24.443], [7.13, 4.328, 18.95], [3.622, 8.055, 22.485], [5.47, 1.642, 20.621], [1.862, 5.741, 17.832], [0.442, 6.155, 19.343], [0.513, 4.352, 17.42], [10.324, 2.348, 16.948], [8.6, 6.753, 19.985], [7.126, 8.05, 22.487], [3.62, 5.327, 22.688], [4.855, 0.454, 17.191], [3.624, 0.081, 22.681], [5.371, 4.215, 22.979], [1.873, 2.84, 24.449], [6.293, 10.342, 14.462], [8.976, 4.079, 20.867], [4.339, 7.327, 15.356], [0.119, 6.802, 24.071], [7.143, 1.233, 18.864], [3.782, 7.894, 20.257], [8.87, 0.394, 24.495], [8.785, 1.45, 20.798], [7.123, 5.327, 22.687], [1.868, 4.214, 22.978], [3.623, 2.803, 22.492], [5.453, 4.792, 14.943], [1.874, 8.658, 20.602], [8.446, 0.945, 14.093], [1.933, 10.246, 18.167], [1.995, 6.849, 14.431], [0.289, 8.307, 12.701], [5.021, 4.609, 12.553], [9.401, 2.984, 18.693], [3.204, 5.232, 16.317], [4.411, 9.118, 13.186], [8.657, 6.056, 17.15], [9.563, 8.103, 16.722], [1.358, 7.384, 16.836], [3.772, 2.479, 16.052], [8.236, 4.924, 15.001], [-0.209, 8.962, 18.755], [1.629, 1.53, 16.71], [5.595, 9.047, 16.319]]}, "run_times": ["melt and quench of 2 cells with the learned potential PET-MAD, 64 runs (162 atoms): 2,197 to 5,242 s each on 4 vCPUs (AMD EPYC, Intel Xeon).", "r²SCAN relaxation, 128 runs (162 atoms): 117 to 1,333 s each on 16 vCPUs (AMD EPYC, Intel Xeon).", "HSE06 single point, 4 runs (162 atoms): 443 to 691 s each on 16 vCPUs (AMD EPYC)."]}